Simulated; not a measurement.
{"material": "amorphous Hf₄₄Y₃₁Al₂₅ oxide", "nominal_atomic_percent": {"Al": 9.19, "Hf": 16.18, "O": 63.24, "Y": 11.4}, "how_its_cells_were_made": "The learned potential PET-MAD-S 1.6 cooled 6 melts of about 99 atoms (starting temperature 4300 to 4500 K) at 95 to 300 K/ps, with its pressure corrected to DFT's, to 45% of their starting temperature, and then to 300 K in a few ps. VASP, in r²SCAN+rVV10 without spin, then relaxed each glass's atoms and volume at 0 K. Springs kept the hot anions from pairing. So fast a quench leaves more disorder than a real glass has, and the composition may really crystallise or unmix.", "cell": "Number 5 of 6. One cell's values scatter about the glass's.", "atoms_in_the_cell": {"Al": 10, "Hf": 16, "O": 65, "Y": 12}, "structure": {"method": "A learned potential's quench, last relaxed in r²SCAN+rVV10 by our DFT code.", "cubic_cell_side_angstrom": 10.925, "positions_angstrom": {"Al": [[5.78, 5.83, 3.25], [3.1, 1.85, 8.11], [4.47, 7.6, 0.91], [3.48, 4.52, 1.72], [5.34, 9.13, 3.05], [5.75, 2.16, 6.75], [10.54, 5.34, 10.9], [2.3, 6.98, 5.83], [5.04, 5.13, 6.11], [9.04, 5.41, 2.48]], "Hf": [[7.39, 3.31, 4.19], [6.92, 7.39, 6.27], [10.0, 0.85, 10.54], [4.33, 10.57, 10.63], [9.86, 10.67, 6.79], [7.27, 10.68, 5.07], [9.14, 2.95, 7.52], [4.47, 7.63, 8.43], [1.22, 6.97, 2.6], [4.42, 4.45, 9.74], [7.46, 0.54, 1.63], [1.98, 6.98, 10.4], [10.14, 4.91, 5.27], [9.59, 8.6, 1.05], [1.38, 1.36, 5.49], [2.42, 2.2, 0.17]], "O": [[10.37, 6.21, 3.6], [2.83, 0.39, 7.05], [3.86, 5.85, 0.47], [8.38, 4.11, 5.96], [9.08, 2.44, 9.44], [10.09, 4.48, 1.37], [2.68, 3.25, 9.29], [2.85, 0.76, 9.6], [3.18, 1.71, 4.5], [3.26, 8.8, 9.69], [3.26, 5.99, 8.86], [0.49, 2.14, 0.28], [5.57, 0.64, 5.93], [6.36, 4.35, 9.94], [0.01, 10.18, 0.56], [0.83, 10.38, 5.86], [5.54, 6.06, 7.49], [7.68, 7.36, 8.15], [5.6, 10.86, 9.19], [8.61, 6.75, 1.36], [0.01, 8.7, 2.76], [5.52, 7.5, 10.22], [8.2, 9.64, 1.89], [6.25, 10.71, 3.19], [8.84, 8.37, 10.14], [0.69, 3.55, 4.72], [9.11, 9.91, 4.95], [5.92, 6.13, 4.99], [7.9, 10.43, 7.12], [8.86, 6.85, 5.8], [2.23, 2.85, 6.81], [8.0, 0.25, 10.48], [0.72, 6.33, 6.25], [10.41, 4.53, 7.39], [0.86, 7.7, 9.02], [1.15, 5.12, 10.1], [10.64, 0.06, 8.72], [0.27, 6.91, 0.71], [5.64, 0.98, 0.64], [5.55, 3.52, 5.6], [6.58, 2.26, 2.72], [3.04, 0.52, 1.2], [1.88, 7.78, 4.35], [4.78, 2.59, 8.19], [10.44, 8.81, 7.16], [2.38, 3.04, 2.09], [5.28, 7.33, 2.51], [8.0, 1.56, 4.85], [7.26, 2.24, 7.59], [0.77, 0.91, 3.56], [3.8, 9.95, 3.62], [9.27, 3.88, 3.64], [4.64, 4.5, 3.07], [9.35, 5.54, 9.68], [6.16, 8.82, 4.81], [4.95, 9.32, 1.19], [9.2, 1.49, 1.54], [3.29, 5.47, 5.92], [4.16, 3.36, 0.45], [3.0, 8.19, 6.92], [5.64, 8.77, 7.32], [10.4, 1.73, 6.54], [7.32, 5.12, 2.94], [2.28, 5.38, 2.76], [2.61, 7.92, 1.3]], "Y": [[1.49, 9.68, 8.23], [10.84, 2.68, 2.5], [1.61, 4.65, 7.87], [7.52, 6.36, 10.35], [9.87, 6.92, 8.04], [7.31, 9.5, 8.98], [10.48, 8.26, 4.94], [2.83, 3.84, 4.39], [6.77, 2.02, 9.7], [1.58, 10.22, 2.41], [4.55, 1.27, 2.79], [4.09, 9.97, 5.83]]}}, "density": {"method": "The volume that VASP's r²SCAN+rVV10 gave after the learned potential's quench.", "known_error": "It was 4% from the measured density (root mean square) in 45 oxide glasses and dense films.", "g_per_cm3": 6.66}, "thermal_conductivity": {"method": "Calculated by the harmonic theory of Allen and Feldman, in r²SCAN+rVV10 without spin, by our plane-wave PAW DFT code. That relaxed the cell's atoms again at its volume, to 0.003 eV/Å, and found its force constants by perturbation theory, at 500 eV and Γ. They were interpolated to 4×4×4 wavevectors, with the long-ranged forces of the Born charges. A mode's diffusivity sums its couplings to the others by the heat flux, and we gave that sum's delta function a Gaussian's standard deviation of 1.1 meV, which is four spacings of the lower half of the modes. The modes have Bose–Einstein statistics, and the structure is frozen at every temperature. Anharmonicity, the long free paths of sound waves, any electrons' heat and a film's interfaces are left out.", "known_error": "It usually reads low, and it failed its check on films. For about 55 bulk oxide glasses at room temperature, it gave a median 0.8 of the measured value, and 0.65 to 1.1 for eight in ten. About a quarter of those were measured as diffusivities, which we multiplied by our own heat capacities. For 19 oxide and nitride films the median was 0.8 too, but that range was 0.5 to 1.6, and it predicted the changes between one laboratory's films no better than assuming none. In–Zn and In–Ga–Zn oxides read 0.45 to 0.75, and no oxide of Hf or Zr could be checked. Other temperatures are nearly unchecked, and the cold values can be much lower still, as Si₃N₄'s was at 100 K.", "at_300_k_w_per_m_k": 0.847, "along_x_y_and_z_at_300_k_w_per_m_k": [0.851, 0.827, 0.863], "by_temperature_w_per_m_k": {"100 K": 0.394, "150 K": 0.562, "200 K": 0.689, "250 K": 0.781, "300 K": 0.847, "400 K": 0.929, "500 K": 0.974, "600 K": 1.0}}, "dielectric_response": {"method": "Perturbation theory in r²SCAN+rVV10 by our DFT code, on a shifted 2×2×2 mesh, with the ions' part from the harmonic modes at Γ. One soft mode can dominate that part in a cell.", "known_error": "These weren't themselves checked against measurements. In 356 oxide cells both constants were a median 2% above those of a method in VASP, whose static constant erred by about 25% against measured oxides. That one was 1.6 to 1.8 times too high for five of nine films with much La or Zr, and only 0.4 to 0.6 of the four highest measured constants, those of Nb₂O₅, SrTa₂O₆, LaLuO₃ and a bismuth borate.", "electronic_dielectric_constant": 3.83, "static_dielectric_constant": 16.2, "mean_born_charges_e": {"Al": 2.88, "Hf": 4.71, "O": -2.31, "Y": 3.81}}, "notes_on_the_results": {"remarks": ["1 of the 6 melts showed Bragg peaks at first, and ended amorphous only when cooled again, faster."]}, "run_times": ["r²SCAN+rVV10 relaxation, perturbation theory with a field and Allen–Feldman sums in our DFT code (103 atoms): 680 s on 16 vCPUs (AMD EPYC)."]}